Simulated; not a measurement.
{"formula": "BaSrZn2O2Se2", "space_group": "P3m1", "property": "point defect", "of": {"defect": "Cr on Zn's site", "site": ["Zn", "1c", "2/3", "1/3", 0.7716]}, "method": {"name": "r²SCAN supercell at one k-point, searched from several starting structures in PBEsol, corrected for its size, and set against HSE06's band edges", "program": "VASP 6.6.1, with our DFT code for the band edges and the permittivity, and pydefect 0.10.1 for the correction", "known_error": "Twenty-nine levels of Ti to Cu, nearly all in tetrahedral semiconductors, were 0.2 eV from measured ones on average, but both in gaps of over 3.5 eV were 0.8 too high; formation energies were 0.5 eV off for Schottky and Frenkel pairs, nearly all in halides, and a like calculation of neutral oxygen vacancies was 0.8 eV off."}, "notes": ["The remaining notes are on the crystal's structure and ground state.", "The gap in r²SCAN is typically 20 to 30% too narrow, by our tests."], "caution": "Some of these results are doubtful; see the notes after them.", "values": {"host_band_gap_eV": 3.14, "stable_charges": [2, 1, 0, -1], "further_charges_may_be_stable": true, "transition_levels": [{"charges": "+2/+1", "above_valence_band_eV": 0.82, "below_conduction_band_eV": 2.32}, {"charges": "+1/0", "above_valence_band_eV": 1.59, "below_conduction_band_eV": 1.55}, {"charges": "0/-1", "above_valence_band_eV": 2.95, "below_conduction_band_eV": 0.19}], "formation_energy_with_fermi_level_at_valence_band_top_eV": {"+2": -0.42, "+1": 0.39, "0": 1.98, "-1": 4.93}, "formation_energy_with_fermi_level_in_mid_gap_eV": 1.96, "growth_for_these_energies": {"favours_the_defect": "most", "chemical_potentials_from_elements_at_0_K_eV": {"Cr": -1.43, "Zn": 0.0}, "in_equilibrium_with": ["the phases into which the crystal would decompose, in its place", "elemental Zn", "solid ZnO from the Materials Project", "solid ZnCr₂O₄ from the Materials Project"]}, "unpaired_electrons": {"+2": 2, "+1": 3, "0": 4, "-1": 5}, "capture_of_a_carrier": {"charge_before": 0, "captures": "hole", "zero_phonon_line_eV": 1.59, "relaxation_energy_eV": 0.63, "mean_phonon_energy_meV": 46, "huang_rhys_factor": 13.8, "classical_barrier_to_nonradiative_capture_eV": 0.36, "emission_peak_if_radiative_eV": 0.96, "emission_width_at_300_K_eV": 0.48}}, "structure": {"cell": {"a": 4.091, "c": 12.048}, "sites": [["Ba", "1a", 0, 0, 0], ["Sr", "1b", "1/3", "2/3", 0.4996], ["Zn", "1c", "2/3", "1/3", 0.2891], ["Zn", "1c", "2/3", "1/3", 0.7716], ["O", "1c", "2/3", "1/3", 0.4456], ["O", "1c", "2/3", "1/3", 0.9285], ["Se", "1a", 0, 0, 0.6974], ["Se", "1b", "1/3", "2/3", 0.2145]], "relaxed_in": "r²SCAN", "starting_structure": "a calculated one from the Open Quantum Materials Database"}, "ground_state": {"method": "r²SCAN", "program": "our DFT code", "energy_above_hull_meV_per_atom": 24, "magnetic_order": "none"}, "notes_on_the_results": {"notes": ["Charges from +4 to −2 were calculated, in a supercell of 56 atoms whose images lie 10.8 Å apart. There, at one mean-value k-point, away from Γ, VASP relaxed 38 defect structures with PBEsol, and then, with r²SCAN, the best at each charge that the defect held. A relaxation stops, often at its first step in the second functional, once it is predicted to gain under 4 meV more in the first or 8 meV in the second, and that gain is counted. One that runs out of steps may have up to 50 meV left. The size correction (after Kumagai and Oba) uses a static permittivity of 9.0 to 11.9 by axis. Of two sites it is on the one that is lowest at a charge of +4, by 0.06 eV in PBEsol. Its other charges were started only there, and on another site its levels may differ.", "Aligned by the mean electrostatic potential, HSE06's valence-band top lies 0.39 eV below r²SCAN's, and its conduction-band bottom 0.18 eV above r²SCAN's, whose gap is 2.57 eV with the supercell's settings. Unless it is said below, a deep level stays put while those edges move, so its depth changes by that edge's shift.", "At a charge of +2, with two unpaired electrons and 91% of the atoms' spin on one Cr, it has 1 O at 1.68 Å and 3 Se at 2.38 Å, where Zn had 1 O at 1.89 Å and 3 Se at 2.53 Å. At a charge of +1, with three unpaired electrons and 95% of the atoms' spin on one Cr, it has 1 O at 1.75 Å and 3 Se at 2.44 to 2.54 Å, where Zn had 1 O at 1.89 Å and 3 Se at 2.53 Å. At a charge of 0, with four unpaired electrons and 96% of the atoms' spin on one Cr, it has 1 O at 1.86 Å and 3 Se at 2.58 Å, where Zn had 1 O at 1.89 Å and 3 Se at 2.53 Å. At a charge of −1, with five unpaired electrons and 94% of the atoms' spin on one Cr, it has 1 O at 2.00 Å and 3 Se at 2.61 to 2.64 Å, where Zn had 1 O at 1.89 Å and 3 Se at 2.53 Å.", "These energies put the crystal 24 meV per atom above its competing phases of other formulas, which is within the functional's error, so it is taken as level with them, which narrows the chemical potentials' range or fixes them.", "At a charge of 0 the defect can capture a hole from the valence-band top, which frees 1.59 eV. The atoms then move, by 2.6 amu^½ Å in mass-weighted distance, and give 0.63 eV to phonons, so the emission peaks at 0.96 eV. Of that relaxation, 0.21 eV is the correction for the cell's size, mostly for the ions' polarisation beyond it. The motion and its forces are only those within the cell. By the forces that set off that motion, the phonons' mean energy is 46 meV, and so the Huang–Rhys factor is 14. That makes the band 0.40 eV wide at half its height in the cold, and 0.48 eV at 300 K. The two states' parabolas cross 0.36 eV up, which is the classical barrier to capture without light. Any error in HSE06's gap passes into these energies. Stiff modes rule the phonons' mean energy, so the Huang–Rhys factor is a lower bound. This isn't the light of a transition within Cr's own d or f shells, which wasn't calculated. In our tests in GaN, this method's emission peaks were 0.15 to 0.9 eV too low.", "Where Cr has a partly filled d or f shell, its levels are less sure, since r²SCAN misplaces such a shell. At a charge of +4 a state with two unpaired electrons lay lowest in PBEsol, but had some of its charge in a band. So the one that was kept, with no unpaired electrons, may be an excited state, and that charge more stable than it seems.", "With the Fermi level at the valence-band top, the formation energy is 1.07 eV at a charge of +4 and 11.82 eV at −2. By these runs those charges are never stable, and in a larger cell the defect may not keep them.", "O₂ is taken as no richer than at 1000 K and 1 bar, and all else is at 0 K. With the Fermi level less than 0.21 eV above the valence-band top its energy is below zero, so it would form until it had pushed the Fermi level back.", "Only the nearest neighbours are listed, so longer bonds may be left out. HSE06 often makes so wide a gap too narrow, by a few tenths of an eV or, in the widest, by over 2 eV, so levels may lie further from one edge or both than is given, and one just inside the true gap may be missed. The edges' error also passes into the formation energies of charged states, and of those with a shallow or localised carrier."]}, "run_times": {"this_property": ["Our DFT code, r²SCAN single point (8 atoms, 72 k-points): 9 s on 4 vCPUs (AMD EPYC).", "Our DFT code, HSE06 single point (8 atoms, 72 k-points): 26 s on 16 vCPUs (AMD EPYC).", "Our DFT code, r²SCAN single point with band energies (8 atoms, 144 k-points, bands at 4 k-points): 9 s on 4 vCPUs (AMD EPYC).", "Our DFT code, r²SCAN DFPT Γ-point phonons, permittivity and Born charges with their ground state (8 atoms, 144 k-points, further k-points of its own for the field's response): 45 s on 16 vCPUs (AMD EPYC).", "pydefect, finite-size charge corrections, 43 runs: 2 to 3 s each on 4 vCPUs, summing to 1.8 min.", "Its runs, timed or not, include those on the perfect crystal, and any on an element, but not those behind its hull of competing phases."]}}